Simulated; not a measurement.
{"formula": "Rb3BiO3", "space_group": "P2_13", "property": "band gap under pressure", "method": {"name": "r²SCAN, from cells of slightly less and more volume with the shape and atoms relaxed, at 0 K", "program": "dft", "known_error": "In our tests of r²SCAN on nine mostly stiff crystals without moments, the gap's dE/d ln V was on average 1.0 eV from the measured one and its dE/dP 7 meV per GPa, though a soft crystal's error per GPa can be many times that."}, "notes": ["The slopes leave out spin–orbit coupling, which can change them."], "caution": "The crystal's structure or ground state is in some doubt; see the notes after the results.", "values": {"gap_slope_with_pressure_meV_per_GPa": 102, "gap_slope_with_log_volume_eV": -1.98, "least_direct_gap_slope_with_log_volume_eV": -2.03, "hydrostatic_bulk_modulus_GPa": 19.5}, "structure": {"cell": {"a": 8.784}, "sites": [["Rb", "4a", 0.0238, 0.0238, 0.0238], ["Rb", "4a", 0.2856, 0.2856, 0.2856], ["Rb", "4a", 0.7906, 0.7906, 0.7906], ["Bi", "4a", 0.5161, 0.5161, 0.5161], ["O", "12b", 0.0042, 0.214, 0.4405]], "relaxed_in": "r²SCAN", "starting_structure": "a calculated one from the Materials Project"}, "ground_state": {"method": "r²SCAN", "program": "dft", "energy_above_hull_meV_per_atom": 0, "band_gap_eV": 3.62, "band_gap_with_spin_orbit_eV": 3.53, "magnetic_order": "none"}, "notes_on_the_results": {"notes": ["With 2% less and more volume (steps of 0.02 in ln V), and the shape and atoms relaxed, the pressure changes by +0.41 and −0.37 GPa, which is a bulk modulus of 19.5 GPa.", "The r²SCAN gap changes by +39 meV when squeezed and by −40 meV when stretched, so dE/d ln V is −1.98 eV and dE/dP is 101.6 meV per GPa.", "The least direct gap changes by +40 meV when squeezed and by −41 meV when stretched, so its dE/d ln V is −2.03 eV and its dE/dP is 104.0 meV per GPa.", "The remaining notes are on the crystal's structure and ground state.", "Learned potentials relaxed some other structures of this formula and put them higher, and DFT didn't calculate them, so one may still be lower.", "Without spin–orbit coupling, a wide gap in r²SCAN of an oxide of Bi is typically within about 10% of the measured edge of absorption."]}, "run_times": {"this_property": ["r²SCAN relaxation in a fixed cell, 3 runs (28 atoms, 54 k-points): from 25 s (3 steps) to 34 s (4 steps) on 16 vCPUs (AMD EPYC), summing to 91 s.", "r²SCAN single point with band energies, 3 runs (28 atoms, 3×3×3 k-mesh, bands at 10 k-points): 13 to 14 s each on 16 vCPUs (AMD EPYC), summing to 40 s.", "Together these used 35 vCPU-minutes."]}}